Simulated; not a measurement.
{"formula": "PrOs4P12", "space_group": "Im-3", "property": "relaxed structure and formation energy", "method": {"name": "r²SCAN", "program": "our DFT code", "known_error": "On compounds of trivalent lanthanides with 4f in the core in our tests, it missed measured volumes by 1.5% and five formation enthalpies by 0.1 eV per atom on average. Its competing phases and elements may have used one too. Put on one zero, their energies agreed within 0.13 meV per atom in nine of ten, but about one magnetic run in fifty ended in another state."}, "notes": ["A learned potential took the relaxation's first steps, and DFT finished it. No distortion of lower symmetry was looked for, except any that an order of spins or orbitals brings, so the crystal may be unstable against one.", "The values with spin–orbit coupling rest on a further run, with no atom moved. All the others leave it out. The coupling's change in the states at the Fermi level is from a coarse mesh of k-points, which in our tests left it up to 0.06 per eV per atom off.", "The hull is built from a list of measured and predicted phases of these elements, in the same method. Most of those were relaxed by a learned potential and then loosely by DFT, which in a few left the potential's cell as it was.", "The states at the Fermi level are averaged over about 0.1 eV.", "The formation energy is relative to double hcp Pr, hcp Os and black P (measured enthalpies usually start from red P or else from white P, which lies higher).", "Our list of phases has no other structure of this formula, so none was compared.", "Pr is calculated as trivalent, with its 4f electrons held in the core, so their moment and levels are left out. Its PAW file is pslibrary's, regenerated with an added f projector that was set by agreement with VASP.", "Holding 4f in the core leaves false steps in formation energy from one lanthanide to the next. The energy above the hull mostly cancels these steps. A frozen 4f shell overstates the lanthanides' contraction. In our r²SCAN tests against measured cells, insulators' volumes were typically 2% too large with Pr or Nd and 1 to 2% too small with Dy to Tm, against 0.5% too large with Y, La or Lu.", "Its values with spin–orbit coupling are our DFT code's without it, plus the changes that VASP finds in r²SCAN, since our DFT code can't add it with our PAW files that hold 4f electrons in the core."], "values": {"formation_energy_eV_per_atom": -0.683, "energy_above_hull_meV_per_atom": 11, "band_gap_eV": 0.0, "states_at_fermi_level_per_eV_per_atom": 0.28, "unenhanced_sommerfeld_coefficient_mJ_per_K2_per_mol_of_atoms": 0.66, "density_g_per_cm3": 7.94, "volume_Å3_per_atom": 15.66, "magnetic_order_without_4f_moments": "none", "formation_energy_with_spin_orbit_eV_per_atom": -0.674, "band_gap_with_spin_orbit_eV": 0.0, "states_at_fermi_level_with_spin_orbit_per_eV_per_atom": 0.29, "dimensions_of_bonding": 3, "is_polar": false, "nearest_neighbours_Å": {"P–P": 2.31, "Os–P": 2.37, "Pr–P": 3.12}, "neighbours": {"Pr": "12 P at 3.12 Å and 8 Os at 3.51 Å", "Os": "6 P at 2.37 Å and 2 Pr at 3.51 Å [OsP₆ octahedron, angles 82 to 98°]", "P": "2 P at 2.31 and 2.32 Å, 2 Os at 2.37 Å and 1 Pr at 3.12 Å"}, "lowest_mixture_of_other_formulas": [{"formula": "OsP3", "space_group": "P-1", "share_of_atoms": 0.706, "formation_energy_eV_per_atom": -0.538, "structure_is_by_analogy": true}, {"formula": "OsP2", "space_group": "Pnnm", "share_of_atoms": 0.176, "formation_energy_eV_per_atom": -0.607, "structure_is_from": "the Materials Project"}, {"formula": "PrP", "space_group": "Fm-3m", "share_of_atoms": 0.118, "formation_energy_eV_per_atom": -1.764, "structure_is_from": "the Materials Project"}], "energy_above_that_mixture_meV_per_atom": 11}, "measured": ["Measured: Sommerfeld coefficient 3.32 mJ/(K²·mol of atoms) (filled skutterudite, specific heat).", "Measured: band gap 0 eV (filled skutterudite, a metal, no gap)."], "structure": {"cell": {"a": 8.105}, "sites": [["Pr", "2a", 0, 0, 0], ["Os", "8c", 0.25, 0.25, 0.25], ["P", "24g", 0, 0.1433, 0.3573]], "relaxed_in": "r²SCAN", "before_relaxation": {"source": "a calculated one from the Materials Project", "space_group": "Im-3", "cell": {"a": 8.099}, "sites": [["Pr", "2a", 0, 0, 0], ["Os", "8c", 0.25, 0.25, 0.25], ["P", "24g", 0, 0.1431, 0.3574]]}}, "notes_on_the_results": {"notes": ["The relaxed crystal is itself among the listed phases, one from the Materials Project, and the Materials Project or the COD lists a sample in its space group.", "No moments survive from a start with parallel spins."]}, "run_times": {"relaxation_and_ground_state": ["The learned potential PET-OMat, first guess at the structure, which DFT may not use (17 atoms): 9 s on 4 vCPUs (AMD EPYC).", "Our DFT code, r²SCAN single point, 4 runs (17 atoms): from 9 s (5×5×5 k-mesh, light settings) to 15 s (7×7×7 k-mesh) on 4 vCPUs (AMD EPYC), summing to 47 s.", "Our DFT code, r²SCAN relaxation (17 atoms, 6×6×6 k-mesh, 4 steps): 7 s on 16 vCPUs (AMD EPYC).", "Our DFT code, r²SCAN single point with band energies (17 atoms, 6×6×6 k-mesh, bands at 57 k-points): 9 s on 16 vCPUs (AMD EPYC)."]}}